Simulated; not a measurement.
{"formula": "Ag2Pb2NpO6", "space_group": "C2/m", "property": "band gap", "method": {"name": "HSE06, without phonons or spin–orbit coupling", "program": "dft", "known_error": "We have no test on such magnets, and in our tests on four magnetic dioxides of actinides HSE06 missed the measured gap by 0.3 eV on average."}, "notes": ["The least direct gap is taken within one spin.", "Spin–orbit coupling, which is left out, splits a partly filled f shell, and may change this gap markedly.", "Coordinates of k are in the reciprocal axes of the conventional cell.", "The remaining notes are on the crystal's structure and ground state.", "A partly filled 5f shell has several states in r²SCAN, and a calculation can end in one that is up to 0.1 eV per atom above the lowest, with another gap and another ranking of the magnetic orders.", "The ground state's moments on neptunium are the spins alone, without the orbital moments that spin–orbit coupling brings. The real moments on neptunium, and their order, may be quite different, or they may vanish.", "r²SCAN puts the filled 5f levels of neptunium too high and the empty ones too low, so the real gap may be much wider than r²SCAN's, as it was by 1.5 to 2 eV in our tests of three dioxides.", "r²SCAN can choose the wrong magnetic order, or give one to a crystal that really has none."], "caution": "The crystal's structure or ground state is in some doubt; see the notes after the results.", "values": {"band_gap_eV": 2.95, "gap_type": "between opposite spins", "valence_top_at": "Γ", "conduction_bottom_at": "zone-boundary point k = (0, 0, 0.5)", "least_direct_gap_eV": 3.16, "least_direct_gap_at": "zone-boundary point k = (0, 0, 0.5)", "band_gap_with_spin_orbit_eV": null}, "structure": {"cell": {"a": 6.657, "b": 10.732, "c": 6.396, "beta": 104.7}, "sites": [["Ag", "4g", 0, 0.1522, 0], ["Pb", "4h", 0, 0.3292, 0.5], ["Np", "2c", 0, 0, 0.5], ["O", "4i", 0.2606, 0, 0.6885], ["O", "8j", 0.1102, 0.1581, 0.3309]], "relaxed_in": "r²SCAN", "starting_structure": "a calculated one from the Alexandria database"}, "ground_state": {"method": "r²SCAN", "program": "dft", "energy_above_hull_meV_per_atom": 80, "band_gap_eV": 1.74, "band_gap_with_spin_orbit_eV": 1.47, "magnetic_order": "ferromagnetic", "kind_of_order_is_decided_in_this_method": false}, "notes_on_the_results": {"notes": ["The valence top is in the minority spin, and the conduction bottom in the other.", "HSE06 with spin–orbit coupling isn't set up here for magnets. The change that the coupling makes in r²SCAN would leave a gap of 2.68 eV, but what it does to this partly filled shell there needn't hold in HSE06.", "The remaining notes are on the crystal's structure and ground state.", "The magnetic order is undecided, since the lowest states are too close to rank with confidence.", "The gap depends on the order: in r²SCAN and on the same k-points, another state, with opposed spins and no net moment, has a gap that is 0.10 eV wider."]}, "run_times": {"this_property": ["HSE06 single point with band energies, 2 runs (11 atoms, 30 k-points, bands at 5 k-points, spin-polarised): 81 s to 4.1 min each on 16 vCPUs.", "PBEsol+U single point, 2 runs (11 atoms, 18 k-points, spin-polarised): 14 to 15 s each on 4 vCPUs (Intel Xeon).", "PBEsol+U search for the lowest filling of the orbitals (11 atoms, 18 k-points, spin-polarised, light settings): 13 s on 4 vCPUs (Intel Xeon).", "Together these used 90 vCPU-minutes."]}}